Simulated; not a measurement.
{"formula": "Li3SrFeN3", "space_group": "R-3", "property": "magnetic ground state among collinear orders", "method": {"name": "r²SCAN", "program": "dft", "known_error": "On metals of V to Ni other than oxides and halides in our tests, it told rightly whether a magnet has a net moment or is an antiferromagnet in 82 of 96, made strong magnets' net moments 14% too large on average, and gave moments to 13 of 22 that have no magnetic order. Its competing phases and elements may have used any of our builds. Put on one zero, their energies agreed within 0.13 meV per atom in nine of ten, but about one magnetic run in fifty ended in another state."}, "notes": ["The moments are spins alone, and a site's is that within a sphere whose radius is about 0.4 of its atom's shortest bond.", "The polarisation is averaged over about 0.1 eV.", "r²SCAN can give a metal moments that are too large, or that the real one lacks, and can choose the wrong order."], "caution": "Some of these results are doubtful; see the notes after them.", "structure": {"cell": {"a": 5.816, "c": 19.069}, "sites": [["Li", "18f", 0.0245, 0.3918, 0.3688], ["Sr", "6c", 0, 0, 0.1628], ["Fe", "6c", 0, 0, 0.4301], ["N", "18f", 0.0056, 0.2979, 0.5908]], "relaxed_in": "r²SCAN", "starting_structure": "a calculated one, made by putting other elements into a structure from the Materials Project or the Crystallography Open Database and relaxing it with the learned potential PET-OMat"}, "values": {"magnetic_order": "ferromagnetic", "kind_of_order_is_decided_in_this_method": true, "net_moment_μB_per_formula_unit": 3.0, "magnetisation_T": 0.38, "site_moments_μB": {"Fe": 2.17, "N": 0.09}, "spin_polarisation_at_fermi_level_percent": 100, "whole_band_gap_of_the_insulating_spin_eV": 2.22, "list_of_orders": [{"order": "parallel spins", "energy_meV_per_magnetic_atom": 0}, {"order": "spins opposed in none of the Fe–Fe pairs at 2.67 Å and all at 4.99 Å", "energy_meV_per_magnetic_atom": 6.8}, {"order": "spins opposed in none of the Fe–Fe pairs at 2.67 Å and 1/6 at 4.99 Å", "energy_meV_per_magnetic_atom": 11.9}, {"order": "spins opposed in none of the Fe–Fe pairs at 2.67 Å and 1/3 at 4.99 Å", "energy_meV_per_magnetic_atom": 37}, {"order": "spins opposed in all of the Fe–Fe pairs at 2.67 Å and all at 4.99 Å (1.6 μB on Fe)", "energy_meV_per_magnetic_atom": 229}]}, "ground_state": {"method": "r²SCAN", "program": "dft", "energy_above_hull_meV_per_atom": 4}, "notes_on_the_results": {"notes": ["By their coarse meshes of k-points, the list's energies can be several meV off.", "This is the lowest state found from 15 collinear starts. The list's distances and energies, per Fe, are from rougher runs with fewer k-points, on the structure relaxed from parallel spins. The list leaves out further states, from +38 up.", "It is a half-metal, with its gap in the minority spin.", "Without a U, r²SCAN may turn an insulating nitride with moments into a metal: in our tests HSE06 opened a gap of over 0.3 eV in 12 of 40 such metals."]}}